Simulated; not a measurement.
{"formula": "InAl3Sb4", "space_group": "P-43m", "property": "point defect", "of": {"defect": "Sn on In's site"}, "method": {"name": "r²SCAN+rVV10 supercell at one k-point, searched from several starting structures in PBEsol, corrected for its size, and set against HSE06's band edges", "program": "VASP 6.6.1, with our DFT code for the band edges and the permittivity, and pydefect 0.10.1 for the correction", "known_error": "Twenty donors' levels were 0.15 eV from measured ones on average, but the seven deeper than 0.1 eV were 0.4 off and the worst 1.4; formation energies were 0.5 eV off for Schottky and Frenkel pairs, nearly all in halides, and a like calculation of neutral oxygen vacancies was 0.8 eV off."}, "notes": ["Charges from +1 to −1 were calculated, in a supercell of 48 atoms whose images lie 10.8 Å apart. There, at one mean-value k-point, away from Γ, VASP relaxed nine defect structures with PBEsol, and then, with r²SCAN+rVV10, the best at each charge that the defect held. A relaxation stops, often at its first step in the second functional, once it is predicted to gain under 4 meV more in the first or 8 meV in the second, and that gain is counted. One that runs out of steps may have up to 50 meV left. The size correction (after Kumagai and Oba) uses a static permittivity of 12.5.", "The remaining notes are on the crystal's structure and ground state.", "Without spin–orbit coupling, a narrow gap in r²SCAN+rVV10 of a compound of Sb, Te, Hg or Tl can be too wide as well as too narrow.", "With spin–orbit coupling a gap in r²SCAN+rVV10 is usually too narrow, so it needn't be nearer the real one than the gap without."], "caution": "Some of these results are doubtful; see the notes after them.", "values": {"host_band_gap_eV": 1.51, "stable_charges": [1, -1], "further_charges_may_be_stable": true, "transition_levels": [{"charges": "+1/-1", "above_valence_band_eV": 1.45, "below_conduction_band_eV": 0.05}], "formation_energy_with_fermi_level_at_valence_band_top_eV": {"+1": -0.42, "0": 1.04, "-1": 2.49}, "formation_energy_with_fermi_level_in_mid_gap_eV": 0.34, "growth_for_these_energies": {"favours_the_defect": "most", "chemical_potentials_from_elements_at_0_K_eV": {"Sn": 0.0, "In": -0.41}, "in_equilibrium_with": ["the phases into which the crystal would decompose, in its place", "elemental Sb", "elemental Sn", "solid AlSb from the Materials Project"]}}, "structure": {"cell": {"a": 6.245}, "sites": [["In", "1a", 0, 0, 0], ["Al", "3c", 0, 0.5, 0.5], ["Sb", "4e", 0.2582, 0.2582, 0.2582]], "relaxed_in": "r²SCAN+rVV10", "starting_structure": "an ordered model of a disordered alloy, made by putting other elements into a structure from the Materials Project or the Crystallography Open Database and relaxing it with the learned potential PET-OMat"}, "ground_state": {"method": "r²SCAN+rVV10", "program": "our DFT code", "energy_above_hull_meV_per_atom": 6, "magnetic_order": "none"}, "notes_on_the_results": {"notes": ["Aligned by the mean electrostatic potential, HSE06's valence-band top lies 0.18 eV below r²SCAN+rVV10's, and its conduction-band bottom 0.16 eV above r²SCAN+rVV10's, whose gap is 1.17 eV with the supercell's settings. These values leave out spin–orbit coupling, which narrows the ground state's gap by 0.21 eV. Unless it is said below, a deep level stays put while those edges move, so its depth changes by that edge's shift.", "The level (+1/−1) takes more than one electron at once, but there the charge 0 lies 0.01 eV higher, so near that a negative U isn't shown.", "At a charge of +1, it has 4 Sb at 2.80 Å, where In had 4 Sb at 2.79 Å. At a charge of −1, it has 3 Sb at 2.84 Å and 3 Al at 3.22 Å, where In had 4 Sb at 2.79 Å, and lies 1.7 Å off the site.", "These energies put the crystal 6 meV per atom above its competing phases of other formulas, which is within the functional's error, so it is taken as level with them, which narrows the chemical potentials' range or fixes them.", "With the Fermi level less than 0.42 eV above the valence-band top its energy is below zero, so it would form until it had pushed the Fermi level back.", "The level (+1/−1) lies so near the conduction-band bottom that the charge −1 may not be stable. Only the nearest neighbours are listed, so longer bonds may be left out."]}, "run_times": {"this_property": ["Our DFT code, r²SCAN single point, 2 runs (8 atoms): 6 s (54 k-points) and 9 s (256 k-points) on 4 vCPUs (AMD EPYC).", "Our DFT code, r²SCAN single point with band energies, 3 runs (8 atoms): from 7 s (54 k-points, bands at 19 k-points) to 7 s (5×5×5 k-mesh, bands at 4 k-points) on 4 vCPUs (AMD EPYC), summing to 21 s.", "Our DFT code, HSE06 single point (8 atoms, 54 k-points): 21 s on 16 vCPUs (AMD EPYC).", "Our DFT code, r²SCAN DFPT Γ-point phonons, permittivity and Born charges with their ground state (8 atoms, 5×5×5 k-mesh, 7×7×7 k-mesh for the density and further k-points of its own for the field's response): 38 s on 16 vCPUs (AMD EPYC).", "pydefect, finite-size charge corrections, 8 runs: 2 s each on 4 vCPUs (AMD EPYC), summing to 16 s.", "Its runs, timed or not, include those on the perfect crystal, and any on an element, but not those behind its hull of competing phases."]}}